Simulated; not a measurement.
{"formula": "CaNiIn4", "space_group": "Pmma", "property": "electric field gradients and quadrupole couplings", "method": {"name": "r²SCAN", "program": "our DFT code", "known_error": "In our tests on 74 crystals, 83 quadrupole couplings of various elements lay typically 10% from the measured ones, and within 25% four times in five, though small ones can be far off."}, "notes": ["The gradients are for atoms at rest. Vzz is the tensor's principal value of largest size. A coupling is the size of eQVzz/h, for the isotope's tabulated quadrupole moment Q (Stone, IAEA, INDC(NDS)-0833, 2021). A site's number counts its element's sites in the structure's order.", "Spin–orbit coupling is left out, which can move the gradients at and beside In. In our tests it moved some heavy elements' by next to nothing, and Bi's in Bi₂Se₃ by over half.", "The gradient at Ni is less sure than the known error says. In our repeats of gradients over 0.3 × 10²¹ V/m² that passed our other checks, our DFT code's and VASP's sizes differed by over a quarter at 17 of 48 sites of Ni and 12 of 44 of Ir, against 4% of all others."], "caution": "Some of these results are doubtful; see the notes after them.", "values": {"sites": {"Ca": {"Vzz_1e21_V_per_m2": 1.71, "asymmetry": 0.85, "isotope": "43Ca", "quadrupole_coupling_size_MHz": 1.69, "highest_NQR_line_MHz": 0.334}, "Ni": {"Vzz_1e21_V_per_m2": -1.28, "asymmetry": 0.87, "isotope": "61Ni", "quadrupole_coupling_size_MHz": 5.0, "highest_NQR_line_MHz": 2.8}, "In1": {"Vzz_1e21_V_per_m2": -18.0, "asymmetry": 0.19, "Vzz_axis": "towards a neighbouring Ni", "isotope": "115In", "quadrupole_coupling_size_MHz": 336, "highest_NQR_line_MHz": 55.8}, "In2": {"Vzz_1e21_V_per_m2": 3.88, "asymmetry": 0.23, "Vzz_axis": "along a", "isotope": "115In", "quadrupole_coupling_size_MHz": 72.4, "highest_NQR_line_MHz": 12.0}, "In3": {"Vzz_1e21_V_per_m2": 6.56, "asymmetry": 0.63, "Vzz_axis": "at 85° to its shortest bond (to Ni)", "isotope": "115In", "quadrupole_coupling_size_MHz": 122, "highest_NQR_line_MHz": 19.7}}}, "structure": {"cell": {"a": 8.449, "b": 4.27, "c": 7.473}, "sites": [["Ca", "2e", 0.25, 0, 0.3984], ["Ni", "2e", 0.25, 0, 0.8104], ["In", "2a", 0, 0, 0], ["In", "2f", 0.25, 0.5, 0.0678], ["In", "4j", 0.0698, 0.5, 0.6889]], "relaxed_in": "r²SCAN", "starting_structure": "a calculated one from the Alexandria database"}, "ground_state": {"method": "r²SCAN", "program": "our DFT code", "energy_above_hull_meV_per_atom": 59, "magnetic_order": "none"}, "notes_on_the_results": {"notes": ["At In2, a coarser mesh of k-points changes the gradient by 9%.", "By Löwdin's projections, In1's p orbital along the axis of Vzz holds 0.83 electrons, and the two across it 0.64 each on average; In2's p orbital along the axis of Vzz holds 0.66 electrons, and the two across it 0.75 each on average; In3's p orbital along the axis of Vzz holds 0.67 electrons, and the two across it 0.77 each on average. These counts move charge from anions to cations, so they compare only between sites with like neighbours, and to about 0.03 electron. In our tests an imbalance of under 0.2 electron followed the gradient poorly.", "At Ca and Ni, a coarser mesh of k-points may change the gradient by up to a quarter, or by 0.04 × 10²¹ V/m² where it is small.", "Where the asymmetry is near 1, Vzz's sign and axis say little.", "The remaining notes are on the crystal's structure and ground state.", "Another structure of this formula, a measured one (COD 1528112) in space group Cmcm, lies 45 meV per atom below the crystal."]}, "run_times": {"this_property": ["Our DFT code, r²SCAN single point with electric field gradients (12 atoms, 720 k-points): 30 s on 16 vCPUs (Intel Xeon).", "Our DFT code, r²SCAN single point with electric field gradients (12 atoms, 320 k-points): 44 s on 4 vCPUs (Intel Xeon).", "Our DFT code, r²SCAN single point (12 atoms, 320 k-points): 93 s on 4 vCPUs (Intel Xeon).", "Together these used 17 vCPU-minutes."]}}